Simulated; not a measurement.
{"formula": "YPTe", "space_group": "Pnma", "property": "refractive index and optical absorption", "method": {"name": "r²SCAN by independent particles, moved to HSE06's gap, without excitons, local fields, phonons or spin–orbit coupling", "program": "dft", "known_error": "In our tests on 54 crystals with direct gaps over 1.2 eV, it missed the refractive index measured below the gap by 3% on average, while Abbe numbers were about a quarter too high, and absorption near the edge was often only half the measured."}, "notes": ["If p, d or f levels of Te form a band edge, spin–orbit coupling mixes them, which can brighten a weak or forbidden transition, though not one that parity forbids.", "Coordinates of k are in the reciprocal axes of the conventional cell."], "caution": "Some of these results are doubtful; see the notes after them.", "values": {"refractive_index_at_long_wavelengths": 3.68, "electronic_permittivity": 13.6, "refractive_index_at_589_nm": 3.72, "refractive_index_at_589_nm_by_polarisation": {"along a": 3.77, "along b": 3.85, "along c": 3.54}, "birefringence_at_long_wavelengths": 0.214, "birefringence_at_589_nm": 0.311, "abbe_number": null, "onset_of_direct_absorption_at_1_per_μm_eV": 0.96, "onset_above_band_gap_eV": 0.5, "onset_of_direct_absorption_at_10_per_μm_eV": 1.16, "direct_absorption_at_589_nm_per_μm": 16, "efficiency_of_an_ideal_solar_cell_0.5_μm_thick_by_direct_absorption_percent": 9.2}, "structure": {"cell": {"a": 5.775, "b": 5.69, "c": 18.205}, "sites": [["Y", "4c", 0.0149, 0.25, 0.1196], ["Y", "4c", 0.4864, 0.25, 0.8686], ["P", "8d", 0.1912, 0.0487, 0.5035], ["Te", "4c", 0.0139, 0.25, 0.3113], ["Te", "4c", 0.4884, 0.25, 0.6829]], "relaxed_in": "r²SCAN", "starting_structure": "a guess, made by putting other elements into another crystal's structure, and relaxing or resizing it with learned potentials"}, "ground_state": {"method": "r²SCAN", "program": "dft", "energy_above_hull_meV_per_atom": 67, "magnetic_order": "none"}, "notes_on_the_results": {"notes": ["Every transition is moved up by 0.30 eV, which makes the least direct gap 0.92 eV, as in HSE06. The band gap in HSE06 is 0.46 eV, and without phonons nothing is absorbed between the two.", "The transition across r²SCAN's least direct gap, at a point near k = (0.47, 0, 0), is weak: its Kane energy 2|p|²/m is 0.03 eV, as a mean over polarisations (0.00 along a, 0.10 along b and 0.00 along c). That is summed over the 2 transitions within about 0.03 eV of the lowest. The first transition at that point whose mean Kane energy is 1 eV or more lies 1.48 eV higher.", "The polarisations' onsets lie close together: their spread, from where one reaches 1 per μm to where all do, is 0.03 eV.", "Up to 8 eV, the mean ε₂, smoothed by 0.1 eV, has a peak of 15 at 3.6 eV.", "Light of 589 nm lies above the direct gap, so the index there is the real part of a complex one, which we haven't tested and which can change fast with the wavelength. The mean index rises by 0.1453 from 656 to 486 nm, for an Abbe number of 18.7, which doesn't count, since the crystal absorbs at or near those wavelengths.", "Sunlight (AM1.5G) offers 66.8 mA/cm² above the band gap of 0.46 eV, of which a film 500 nm thick on a mirror, with no reflection at its front, absorbs 50.5 by direct transitions. With only the radiative loss of a perfect absorber with that gap, a film's efficiency would be 9.2%.", "Spin–orbit coupling, which is left out, narrows the least direct gap by 0.06 eV, and may move the onsets by as much.", "The onsets share the error of HSE06's gap. In our tests on 27 semiconductors to which it gave under 1 eV, HSE06 missed the measured gap by 0.2 eV on average.", "The remaining notes are on the crystal's structure and ground state.", "In r²SCAN, a gap as narrow as this crystal's is often half the real one, or less."]}, "run_times": {"this_property": ["HSE06 single point with band energies, 5 runs (24 atoms, 30 k-points): from 50 s (bands at 7 k-points) to 90 s (bands at 14 k-points) on 32 vCPUs (Intel Xeon), summing to 5.7 min.", "r²SCAN single point with independent-particle optics (24 atoms, 48 k-points, 12-point k-mesh for the optics, 277 bands, k·p interpolation between the k-points): 4.4 min on 4 vCPUs (Intel Xeon).", "r²SCAN single point with independent-particle optics (24 atoms, 48 k-points, 1 k-point for the optics, 76 empty bands): 2.1 min on 4 vCPUs (Intel Xeon).", "Together these used 3.5 vCPU-hours."]}}